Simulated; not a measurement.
{"formula": "Hf2CrB6", "space_group": "P6/mmm", "property": "magnetic ground state among collinear orders", "method": {"name": "r²SCAN", "program": "dft", "known_error": "On metals of V to Ni other than oxides and halides in our tests, it told rightly whether a magnet has a net moment or is an antiferromagnet in 82 of 96, made strong magnets' net moments 14% too large on average, and gave moments to 13 of 22 that have no magnetic order. Its competing phases and elements may have used any of our builds. Put on one zero, their energies agreed within 0.13 meV per atom in nine of ten, but about one magnetic run in fifty ended in another state."}, "notes": ["The moments are spins alone, and a site's is that within a sphere whose radius is about 0.4 of its atom's shortest bond.", "The values with spin–orbit coupling rest on a further run, with no atom moved and the spins started along c. All the others leave it out.", "The polarisation is averaged over about 0.1 eV.", "Moments that are too large can reverse the polarisation's sign, as they do in iron.", "r²SCAN puts the magnetic metals Cr, Fe and Co too low in energy beside many of their compounds, so one that has been made can seem unstable, most of all where that element is among its competing phases.", "In our tests r²SCAN made most magnetic metals' net moments too large, a few by over half. A weak moment can be several times too large, and even a large one may not be real."], "caution": "Some of these results are doubtful; see the notes after them.", "values": {"magnetic_order": "ferromagnetic", "kind_of_order_is_decided_in_this_method": true, "net_moment_μB_per_formula_unit": 2.25, "magnetisation_T": 0.31, "site_moments_μB": {"Cr": 2.33}, "spin_polarisation_at_fermi_level_percent": 48, "with_spin_orbit": {"sizes_of_spin_moments_μB": {"Cr": 2.32}, "net_spin_moment_μB_per_formula_unit": 2.25}, "without_it_on_the_same_k_points": {"sizes_of_spin_moments_μB": {"Cr": 2.32}, "net_spin_moment_μB_per_formula_unit": 2.25}, "list_of_orders": [{"order": "parallel spins", "energy_meV_per_magnetic_atom": 0}, {"order": "spins opposed in none of the Cr–Cr pairs at 3.39 Å and 1/3 at 5.34 Å", "energy_meV_per_magnetic_atom": 43}, {"order": "spins opposed in half of the Cr–Cr pairs at 3.39 Å and 2/3 at 5.34 Å", "energy_meV_per_magnetic_atom": 123}, {"order": "spins opposed in all of the Cr–Cr pairs at 3.39 Å and 2/3 at 5.34 Å", "energy_meV_per_magnetic_atom": 127}]}, "structure": {"cell": {"a": 5.343, "c": 3.394}, "sites": [["Hf", "2c", "1/3", "2/3", 0], ["Cr", "1a", 0, 0, 0], ["B", "6k", 0.329, 0, 0.5]], "relaxed_in": "r²SCAN", "starting_structure": "a guess, made by putting other elements into a known structure and scaling its cell"}, "ground_state": {"method": "r²SCAN", "program": "dft", "energy_above_hull_meV_per_atom": 57}, "notes_on_the_results": {"notes": ["By their coarse meshes of k-points, the list's energies can be several meV off.", "This is the lowest state found from eight collinear starts. The list's distances and energies, per Cr, are from rougher runs with fewer k-points, on the structure relaxed from parallel spins. With the two compared states relaxed and with the full k-points, the best other state lies 41 meV per Cr higher. The best other state turns over less often than the simplest orders do, as with two layers up and two down, or unevenly, as with one spin in four. Against parallel spins, the lowest of the simplest lies at +117 meV per Cr with the full k-points. The list leaves out further states, from +139 up."]}}